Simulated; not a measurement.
{"title": "Electromigration: the electrons' wind on Si as it jumps into a vacancy of HfSi2", "method": "Plane-wave PAW DFT, at 570 eV with a Fermi–Dirac smearing of 0.1 eV and no spin–orbit coupling, in a cell of 120 sites at the cold lattice. r²SCAN relaxed this named jump's ends, from shaken starts, and its path, by a nudged elastic band of five images that also tried three routes to the side, and searched its start and top for lower electronic states. Other routes through the crystal weren't searched here. On a spline through that band, and with no further relaxation, 13 images gave self-consistent Hamiltonians on 4×4×4 k-points, which the program projected on s, p and d orbitals on 2×2×2. The highest energy is that of a parabola through the top three. The wind is from our own script, and not from that program. It sets each Hamiltonian into the infinite crystal, solves for the scattered waves at the Fermi level (broadened by 0.06 eV) to all orders, fills them as a current would with one relaxation time for all, and sums their work on the atom and its yielding neighbours. Between images it interpolates the Hamiltonians by a cubic, and takes more points of that wherever the force peaks. PBEsol, RPBE and LAK take the same path, scaled to each one's own volume of the crystal, and start from the same spin state. This is a jump in the bulk, whereas atoms in a thin line mostly move along its boundaries and faces. LAK's energies aren't given.", "our tests": "From cells of 64 sites to ones of 108 or 125, r²SCAN's K changed by 1 to 11% for the own atoms of Al, Cu and Mo, by 9 µΩ·cm (over half of a value near zero) for Rh's, and by 40% for Ni in NiAl. From about 100 sites to twice as many, it changed by 7% for that jump and by 4% for one of Al in CuAl2. Twice as many images changed it by 2% or less for Mn in Cu and Nb in Al3Nb, by 3 and 12 µΩ·cm (17% and nearly all, of values near zero) for Ir in IrAl and Rh in RhSi, and by 6 to 48% for Co in Cu, Rh, Ir, W and Co2Si, whose electronic state seems to switch on the way. A band of 11 images changed it by at most 5% in five crooked jumps, and twice the broadening raised Mo's by 11%. On unrelaxed jumps in PBEsol, a rough second route through the program's own linear response gave the force at the top within about 15% in Cu and Al and 35% in Mo. The single relaxation time is untested, and matters most where electrons and holes nearly cancel.", "lab check": "This method missed its lab check. Against 14 firmly measured effective charges times resistivities, nearly all in noble or simple metals, the main method had the wrong sign in 1 (sodium, whose cold cell distorted), and erred by a factor of 1.7 on average, with a wrong sign counted as tenfold. Against 14 less certain ones it had the wrong sign in 4, and the factor was 3.3. In transition metals its sign was wrong in 3 of 4. Most measurements include the direct force, and laboratories differ severalfold. We found none for Ru, Mo, Rh, Ir, W or a compound.", "host": {"formula": "HfSi2", "structure": "C49", "space group": "Cmcm (63)", "a, b and c in r²SCAN, Å": [3.657, 14.595, 3.641]}, "jump": {"sites": "from the Si site 4c (number 1) to the Si site 4c (number 2)", "length, Å": 3.4, "in units of a, b and c": [0.0, -0.2, -0.5], "its path, in r²SCAN": "With its copies this jump leads only along chains. By itself it then carries matter only that way, so K along the jump needn't be that of the drift. The path bends 0.7 Å off the straight line."}, "result": {"about": "K is the current's work over the whole jump, divided by the jump's length, the charge e and the current density. It's negative where the atom is pushed along the electrons' flow, towards the anode, and K over the metal's resistivity is the wind's part of this jump's effective charge Z*. The field's direct force isn't in it. An element's measured Z* combines all the jumps that carry it through the crystal, and a solute's also has the flow of vacancies around it.", "the wind's coefficient K, in µΩ·cm, for a current along the jump": {"r²SCAN": -49, "PBEsol": -47, "RPBE": -51, "LAK": -58}, "K with the Fermi level 0.05 eV lower and higher, in r²SCAN": [-44, -54], "direction": "As calculated, with the current along the jump, the wind pushes it along the electrons' flow in each method, and their range is 21% of their mean. K's real sign may be the opposite, since this method often had the wrong sign against the few, uncertain measurements in transition metals.", "K for other currents, over the jump's length in their direction, in r²SCAN": {"along b": -29, "along c": -100}, "the size of its mean force at 10 MA/cm², in r²SCAN, eV/µm": 0.049, "the highest energy over the start, with no current, eV": {"r²SCAN": 1.86, "PBEsol": 1.83, "RPBE": 1.71}, "rates": {"about": "The common logarithm of (kT/h) exp(−E/kT), per second, for this jump once the vacancy is there, with the highest energy as E. The prefactor is assumed, so it may be a power of ten or two off. In our tests, larger cells changed such barriers by up to 7%, or by up to about 2.5 powers of ten at 105 °C.", "105 °C": {"r²SCAN": -11.9, "PBEsol": -11.5, "RPBE": -9.9}, "400 °C": {"r²SCAN": -0.8, "PBEsol": -0.6, "RPBE": 0.3}}, "the highest energy over the end, for the jump back, eV": {"r²SCAN": 1.17, "PBEsol": 1.23, "RPBE": 1.08}}, "along the path, in r²SCAN": {"the atom's progress along the jump at each image, Å": [0.03, 0.25, 0.5, 0.78, 1.06, 1.35, 1.66, 1.97, 2.26, 2.53, 2.79, 3.04, 3.3], "energy at each image, eV": [0.0, 0.2, 0.73, 1.37, 1.79, 1.86, 1.72, 1.56, 1.41, 1.22, 1.01, 0.8, 0.69], "K in each stretch between images, µΩ·cm": [11, -2, -39, -63, -77, -103, -95, -36, -1, -55, -84, -44], "its nearest atoms in r²SCAN, Å": {"at the start": ["2 Si at 2.56", "2 Si at 2.58", "2 Hf at 2.78", "1 Hf at 2.80", "1 Hf at 2.82"], "at the top": ["2 Si at 2.29", "2 Hf at 2.63", "1 Si at 2.65"]}, "the whole defect's resistivity, µΩ·cm per at.%": {"by our script, with Ziman's formula, along the jump": {"at the start": 46.0, "at the middle image": 64.8}, "at the start, as a mean over directions": {"by that formula": 37.1, "by the program's own solver, in r²SCAN": 33.0}}}, "series": ["The electrons' wind on the host atoms in conductors for wiring"], "structures, in r²SCAN": {"crystal": {"primitive vectors, Å": [[0.0, 0.0, -3.6406], [-3.6569, 0.0, 0.0], [-1.8285, 7.2977, 0.0]], "atoms, Å": ["Hf -3.6569 1.5438 -2.7304", "Hf -1.8285 5.7539 -0.9101", "Si -1.8285 3.645 -2.7304", "Si -3.6569 3.6527 -0.9101", "Si -1.8285 0.7756 -0.9101", "Si -3.6569 6.5221 -2.7304"], "supercell, in primitive vectors": [[2, -3, 1], [-2, -3, 1], [-2, -2, -1]]}, "the jump's two sites, Å": [[-1.8285, 3.645, -2.7304], [-1.8285, 0.7756, -4.5507]], "the atom and its nearest at the start, from its first site": ["Si 0 -0.029 -0.007", "Si 1.802 -0.038 -1.821", "Si -1.804 -0.037 -1.821", "Si 1.826 0.004 1.815", "Si -1.828 0.004 1.815", "Hf 1.846 -2.11 0.031", "Hf -1.846 -2.11 0.031", "Hf 0 2.101 -1.819", "Hf 0 2.111 1.824", "Si 0 -2.916 1.808", "Si 1.828 2.869 -0.001", "Si -1.829 2.868 -0.001", "Si 0.001 -0.03 -3.633", "Si 0.001 -0.003 3.64", "Si -3.651 -0.008 0.002", "Si 3.653 -0.007 0.001", "Si 0 -4.139 -0.199", "Hf 1.823 -2.106 3.638", "Hf -1.823 -2.106 3.639"], "the atom and its nearest at the top, from its first site": ["Si -0.001 -0.739 -1.181", "Si -2.047 0.051 -1.844", "Si 2.045 0.049 -1.847", "Hf -1.889 -2.128 0.021", "Hf 1.888 -2.129 0.019", "Si 0.002 -0.013 -3.732", "Hf -0.001 2.061 -1.871", "Hf -1.837 -2.086 -3.639", "Hf 1.838 -2.086 -3.639", "Si 1.806 0.011 1.785", "Si -1.81 0.012 1.787", "Si 0 -4.181 -0.161", "Si 0 -2.872 1.793", "Si -3.672 0.003 0.035", "Si 3.672 0.003 0.034", "Si 0 -4.141 -3.441", "Si 1.787 2.765 -0.002", "Si -1.788 2.765 -0.002", "Hf 0 2.135 1.873", "Si -3.64 -2.885 -1.824", "Si 3.641 -2.885 -1.824"]}, "run_times": ["r²SCAN relaxation of the perfect crystal (6 atoms): 64 s on 8 vCPUs (AMD EPYC).", "r²SCAN relaxations and nudged elastic band in the DFT code (119 atoms): 4,414 s on 16 vCPUs (AMD EPYC).", "r²SCAN single points along a jump, with their models in local orbitals, in the DFT code (119 atoms): 7,683 s on 32 vCPUs (AMD EPYC 9755).", "PBEsol stresses of the perfect crystal, for its volume, in the DFT code (6 atoms): 99 s on 8 vCPUs (AMD EPYC).", "PBEsol single points along a jump, with their models in local orbitals, in the DFT code (119 atoms): 3,449 s on 32 vCPUs (AMD EPYC).", "RPBE stresses of the perfect crystal, for its volume, in the DFT code (6 atoms): 98 s on 8 vCPUs (AMD EPYC).", "RPBE single points along a jump, with their models in local orbitals, in the DFT code (119 atoms): 2,779 s on 32 vCPUs (AMD EPYC).", "LAK stresses of the perfect crystal, for its volume, in the DFT code (6 atoms): 75 s on 8 vCPUs (AMD EPYC).", "LAK single points along a jump, with their models in local orbitals, in the DFT code (119 atoms): 6,990 s on 32 vCPUs (Intel Xeon).", "r²SCAN residual resistivity in the DFT code (119 atoms): 1,623 s on 16 vCPUs (Intel Xeon)."]}